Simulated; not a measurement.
{"formula": "GdZnSbO", "space_group": "P4/nmm", "property": "refractive index and optical absorption", "method": {"name": "r²SCAN by independent particles, moved to HSE06's gap, without excitons, local fields, phonons or spin–orbit coupling", "program": "dft", "known_error": "We have no test on magnets, and in our tests on 54 other crystals with direct gaps over 1.2 eV, it missed the refractive index measured below the gap by 3% on average."}, "notes": ["In a magnet one shift for all transitions is crude, and those within an ion's own shell, which colour many such crystals, are missing. If p, d or f levels of Sb form a band edge, spin–orbit coupling mixes them, which can brighten a weak or forbidden transition, though not one that parity forbids. r²SCAN misplaces the f levels of Gd, so the transitions from or to them are unreliable.", "The remaining notes are on the crystal's structure and ground state.", "With spin–orbit coupling a gap in r²SCAN is usually too narrow, so it needn't be nearer the real one than the gap without.", "r²SCAN can choose the wrong magnetic order, or give one to a crystal that really has none."], "caution": "Some of these results are doubtful; see the notes after them.", "structure": {"origin_choice": 2, "cell": {"a": 4.099, "c": 9.463}, "sites": [["Gd", "2c", 0.25, 0.25, 0.3875], ["Zn", "2a", 0.75, 0.25, 0], ["Sb", "2c", 0.25, 0.25, 0.8141], ["O", "2b", 0.75, 0.25, 0.5]], "relaxed_in": "r²SCAN", "starting_structure": "a calculated one, made by putting other elements into a structure from the Materials Project or the Crystallography Open Database and relaxing it with the learned potential PET-OMat"}, "values": {"refractive_index_at_long_wavelengths": 3.28, "electronic_permittivity": 10.8, "refractive_index_at_589_nm": 3.73, "refractive_index_at_589_nm_by_polarisation": {"across c": 3.77, "along c": 3.65}, "birefringence_at_long_wavelengths": 0.106, "birefringence_at_589_nm": 0.112, "abbe_number": null, "onset_of_direct_absorption_at_1_per_μm_eV": 1.77, "onset_above_band_gap_eV": 0.8, "onset_of_direct_absorption_at_10_per_μm_eV": 2.74, "direct_absorption_at_589_nm_per_μm": 7.3, "efficiency_of_an_ideal_solar_cell_0.5_μm_thick_by_direct_absorption_percent": 14.3}, "ground_state": {"method": "r²SCAN", "program": "dft", "energy_above_hull_meV_per_atom": 0, "magnetic_order": "antiferromagnetic"}, "notes_on_the_results": {"notes": ["Every transition is moved up by 0.42 eV, which makes the least direct gap 1.05 eV, as in HSE06. The band gap in HSE06 is 0.97 eV, and without phonons nothing is absorbed between the two.", "The transition across r²SCAN's least direct gap, at Γ, is weak: its Kane energy 2|p|²/m is 0.04 eV, as a mean over polarisations (0.06 across c and 0.00 along c). That is summed over the 2 transitions within about 0.03 eV of the lowest. The first transition at that point whose mean Kane energy is 1 eV or more lies 1.84 eV higher.", "Direct absorption that is under 1 per μm, but can still matter in a thick piece, begins at the least direct gap of 1.05 eV.", "The polarisations' onsets lie close together: their spread, from where one reaches 1 per μm to where all do, is 0.03 eV.", "Up to 8 eV, the mean ε₂, smoothed by 0.1 eV, has peaks of 2.6 at 2.1 eV and 26 at 4.1 eV.", "Light of 589 nm lies above the direct gap, so the index there is the real part of a complex one, which we haven't tested and which can change fast with the wavelength. The mean index rises by 0.0874 from 656 to 486 nm, for an Abbe number of 31.3, which doesn't count, since the crystal absorbs at or near those wavelengths.", "Sunlight (AM1.5G) offers 49.9 mA/cm² above the band gap of 0.97 eV, of which a film 500 nm thick on a mirror, with no reflection at its front, absorbs 23.5 by direct transitions. With only the radiative loss of a perfect absorber with that gap, a film's efficiency would be 14.3%.", "Spin–orbit coupling, which is left out, narrows the band gap by an estimated 0.19 eV, and may move the onsets by as much. The absorption at 589 nm could then be much stronger.", "The onsets share the error of HSE06's gap. In our tests on 27 semiconductors to which it gave under 1 eV, HSE06 missed the measured gap by 0.2 eV on average.", "The remaining notes are on the crystal's structure and ground state.", "Without spin–orbit coupling, a narrow gap in r²SCAN of a compound of Sb, Te, Hg or Tl can be too wide as well as too narrow."]}, "run_times": {"this_property": ["HSE06 single point with band energies, 3 runs (8 atoms, 75 k-points, spin-polarised): from 20 s (bands at 1 k-point) to 41 s (bands at 6 k-points) on 16 vCPUs, summing to 93 s.", "PBEsol+U single point, 2 runs (8 atoms, 16 k-points, spin-polarised): 5 s each on 4 vCPUs (Intel Xeon Platinum 8488C).", "PBEsol+U search for the lowest filling of the orbitals (8 atoms, 16 k-points, spin-polarised, light settings): 4 s on 4 vCPUs (Intel Xeon 6975P-C).", "r²SCAN single point with independent-particle optics (8 atoms, 256 k-points, 128-point k-mesh for the optics, 107 bands, k·p interpolation between the k-points, spin-polarised): 1.7 min on 4 vCPUs (Intel Xeon).", "r²SCAN single point with independent-particle optics (8 atoms, 256 k-points, 1 k-point for the optics, 36 empty bands, spin-polarised): 77 s on 4 vCPUs (Intel Xeon).", "Together these used 38 vCPU-minutes."]}}